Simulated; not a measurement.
{"formula": "C2H12Cl4N6Zn", "space_group": "P-1", "property": "relaxed structure and formation energy", "method": {"name": "r²SCAN+rVV10", "program": "dft", "known_error": "On molecular and organic crystals with hydrogen in our tests, none with a Hubbard U, it put 14 formation energies 0.1 eV per atom below their measured enthalpies, and made volumes 5% too small, on average. Its competing phases and elements may have used any of our builds. Put on one zero, their energies agreed within 0.13 meV per atom in nine of ten, but about one magnetic run in fifty ended in another state."}, "notes": ["The hull is built from a list of measured and predicted phases of these elements, in the same method. Most of those were relaxed by a learned potential and then loosely by DFT, which in a few left the potential's cell as it was.", "The formation energy leaves out zero-point energy, which matters with so much hydrogen, and in our tests those of compounds rich in N–H bonds lay 0.06 to 0.19 eV per atom below their measured enthalpies.", "The cohesive energy is relative to free atoms, and not to free molecules.", "The groups are judged by their atoms' distances, and leave out bonds to metals.", "A label such as C1 counts that element's sites, in the structure's order.", "The formation energy is relative to hcp Zn, graphite, N₂ molecules, H₂ molecules and Cl₂ molecules.", "Our list of phases has no other structure of this formula, so none was compared.", "In a crystal of molecules, the gap in r²SCAN+rVV10 was typically 35 to 45% narrower than by G₀W₀ in our tests."], "caution": "Some of these results are doubtful; see the notes after them.", "values": {"formation_energy_eV_per_atom": -0.604, "energy_above_hull_meV_per_atom": 23, "cohesive_energy_eV_per_atom": 3.77, "band_gap_eV": 5.4, "gap_is_direct": true, "least_direct_gap_eV": 5.4, "density_g_per_cm3": 1.87, "volume_Å3_per_atom": 11.62, "magnetic_order": "none", "covalent_groups_of_non_metals_per_formula_unit": {"CH6N3": 2}, "dimensions_of_bonding": 0, "is_polar": false, "nearest_neighbours_Å": {"N–H": 1.01, "C–N": 1.33, "Zn–Cl": 2.25}, "neighbours": {"Zn": "4 Cl (2 at 2.25, 1 at 2.27 and 1 at 2.28 Å) [ZnCl₄ tetrahedron, angles 104 to 116°]", "C1 and C2": "3 N at 1.33 Å", "N1, N2, N3, N4, N5 and N6": "2 H at 1.01 Å (118 to 120° apart) and 1 C at 1.33 Å", "H1, H2 and H8": "1 N at 1.01 Å, facing 1 Cl at 2.53 to 2.67 Å (N–H···Cl 142 to 150°)", "H3, H4, H5, H6, H9, H10, H11 and H12": "1 N at 1.01 Å, facing 1 Cl at 2.30 to 2.45 Å (N–H···Cl 146 to 163°)", "H7": "1 N at 1.01 Å, facing 1 N at 2.58 Å (N–H···N 125°)", "Cl1, Cl2, Cl3 and Cl4": "1 Zn at 2.25 to 2.28 Å"}, "lowest_mixture_of_other_formulas": [{"formula": "NH4Cl", "space_group": "P-43m", "share_of_atoms": 0.48, "formation_energy_eV_per_atom": -0.706, "structure_is_from": "the Materials Project"}, {"formula": "Zn(NH3)2Cl2", "space_group": "Ima2", "share_of_atoms": 0.293, "formation_energy_eV_per_atom": -0.771, "structure_is_by_analogy": true}, {"formula": "N2", "space_group": "P4_2/mnm", "share_of_atoms": 0.107, "formation_energy_eV_per_atom": -0.047, "structure_is_from": "the Materials Project"}, {"formula": "C", "share_of_atoms": 0.08}, {"formula": "ZnCl2", "space_group": "P4_2/nmc", "share_of_atoms": 0.04, "formation_energy_eV_per_atom": -1.424, "structure_is_from": "the Materials Project"}], "energy_above_that_mixture_meV_per_atom": 23}, "measured": ["Measured at 295 K: a = 7.143 Å, b = 7.272 Å, c = 12.625 Å, α = 82.11°, β = 85.90° and γ = 77.01° (Furukawa et al., Zeitschrift für Kristallographie - New Crystal Structures 214, 367, 1999; COD 8101543). The relaxed volume is 8.1% smaller. In the measured cell, the relaxed fractional coordinates put the farthest atom 0.47 Å from its measured place.", "Measured: volume 12.65 Å³/atom (295 K, diffraction)."], "structure": {"cell": {"a": 6.917, "b": 7.046, "c": 12.306, "alpha": 84.43, "beta": 87.21, "gamma": 76.94}, "sites": [["Zn", "2i", 0.07, 0.3282, 0.2761], ["C", "2i", 0.2667, 0.8134, 0.0182], ["C", "2i", 0.4127, 0.7379, 0.3803], ["N", "2i", 0.2438, 0.7692, 0.4388], ["N", "2i", 0.227, 0.6637, 0.9725], ["N", "2i", 0.2404, 0.9887, 0.9632], ["N", "2i", 0.336, 0.7871, 0.1191], ["N", "2i", 0.4964, 0.5593, 0.3525], ["N", "2i", 0.4962, 0.8869, 0.346], ["H", "2i", 0.1655, 0.6641, 0.4535], ["H", "2i", 0.1762, 0.9071, 0.4539], ["H", "2i", 0.2015, 0.6777, 0.8916], ["H", "2i", 0.2509, 0.5298, 0.0142], ["H", "2i", 0.1901, 1.0086, 0.8862], ["H", "2i", 0.2598, 0.1045, 1.0004], ["H", "2i", 0.337, 0.6593, 0.1641], ["H", "2i", 0.3464, 0.9047, 0.1577], ["H", "2i", 0.3608, 0.1417, 0.6817], ["H", "2i", 0.3691, 0.4643, 0.6867], ["H", "2i", 0.4375, 0.4444, 0.3813], ["H", "2i", 0.4395, 1.0197, 0.3732], ["Cl", "2i", 0.0991, 0.3671, 0.7765], ["Cl", "2i", 0.1441, 0.8701, 0.7177], ["Cl", "2i", 0.1973, 0.2819, 0.4467], ["Cl", "2i", 0.3254, 0.2682, 0.1524]], "relaxed_in": "r²SCAN+rVV10", "before_relaxation": {"source": "a measured one from the Crystallography Open Database", "space_group": "P-1", "cell": {"a": 7.143, "b": 7.272, "c": 12.625, "alpha": 82.11, "beta": 85.9, "gamma": 77.01}, "sites": [["Zn", "2i", 0.0429, 0.3252, 0.2758], ["C", "2i", 0.255, 0.817, 0.0139], ["C", "2i", 0.396, 0.739, 0.3807], ["N", "2i", 0.2224, 0.77, 0.4223], ["N", "2i", 0.244, 0.663, 0.9724], ["N", "2i", 0.2548, 0.9774, 0.9532], ["N", "2i", 0.274, 0.81, 0.1166], ["N", "2i", 0.4786, 0.566, 0.3567], ["N", "2i", 0.4917, 0.8746, 0.3611], ["H", "2i", 0.1552, 0.6699, 0.4359], ["H", "2i", 0.1625, 0.8935, 0.4394], ["H", "2i", 0.2365, 0.6678, 0.8972], ["H", "2i", 0.2444, 0.5472, 0.0176], ["H", "2i", 0.2472, 0.9846, 0.8778], ["H", "2i", 0.2625, 0.087, 0.9843], ["H", "2i", 0.2744, 0.6956, 0.1627], ["H", "2i", 0.2873, 0.9209, 0.1451], ["H", "2i", 0.3811, 0.1512, 0.6695], ["H", "2i", 0.3942, 0.457, 0.674], ["H", "2i", 0.4111, 0.4665, 0.3703], ["H", "2i", 0.4341, 0.9989, 0.3777], ["Cl", "2i", 0.1104, 0.3715, 0.7695], ["Cl", "2i", 0.1769, 0.8552, 0.7118], ["Cl", "2i", 0.1853, 0.2757, 0.4351], ["Cl", "2i", 0.2774, 0.2618, 0.1461]]}}, "notes_on_the_results": {"notes": ["DFT reaches this structure both by itself and after a learned potential has taken the relaxation's first steps. No distortion of lower symmetry was looked for, except any that an order of spins or orbitals brings, so the crystal may be unstable against one.", "The crystal's relaxation moved far from the starting structure.", "Its volume ends 8% smaller than in the measured structure from which it began. The calculation leaves out thermal and zero-point expansion.", "The strongest bonds, judged by their lengths, form separate CH₆N₃ and ZnCl₄ groups, and the shortest contact between those is H–Cl at 2.30 Å. Between atoms other than H it is N–N at 3.25 Å.", "No moments survive from a start with parallel spins.", "The band gap is direct, at Γ."]}, "run_times": {"relaxation_and_ground_state": ["The learned potential PET-MAD, first guess at the structure, which DFT may not use (50 atoms): 35 s on 4 vCPUs (AMD EPYC).", "r²SCAN+rVV10 single point, 2 runs (50 atoms, 18 k-points, spin-polarised): 13 s each on 16 vCPUs (AMD EPYC).", "r²SCAN+rVV10 relaxation, 3 runs (50 atoms): from 14 s (12 k-points, 7 steps) to 24 s (18 k-points, 14 steps) on 16 vCPUs (AMD EPYC), summing to 59 s.", "r²SCAN+rVV10 single point with band energies, 2 runs (50 atoms, 18 k-points): 12 s (bands at 22 k-points) and 23 s (bands at 87 k-points) on 16 vCPUs (AMD EPYC).", "Together these used 34 vCPU-minutes."]}}